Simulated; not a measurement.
{"step": "NiCl2* → NiCl* + Cl*", "covered_by": "H*, 9 in the cell, or 7.8 a nm²", "face": "NiSi₂(111)", "about": "Part of a network of reactions for the thermal atomic layer deposition of NiSi2 on itself. The slab was cut from the crystal at rev-vdW-DF2's lattice (a = 5.437 Å), and is 10.9 Å thick, with its lowest 50% of atoms held and Si outermost. In rev-vdW-DF2 it had the lowest surface energy of 18 endings of 9 low-index faces that aren't polar, each in its smallest cell, at chemical potentials midway between those of the film's equilibria with its two neighbouring solids. In rev-vdW-DF2's tests of this slab with Cl, CO and an adatom, a finer k-mesh than the energies' moved an energy of adsorption by up to 0.02 eV (2.5%), a wider cell (where the site was the same) by 0.009 eV (1.1%), and more held layers by 0.01 eV (1.2%), where the percentages are of those energies' mean size.", "method": "Plane-wave PAW DFT in our DFT code. rev-vdW-DF2 made the structures and vibrations, from starts that learned potentials proposed, and r²SCAN+rVV10, optB88-vdW and RPBE are single points on those structures. optB88-vdW is close kin to rev-vdW-DF2, so their agreement shows little. RPBE has no dispersion, so it binds large fragments too weakly, to the slab and to each other. A star marks what is adsorbed. Energies are electronic, with no zero-point energy unless they say so. PET-MAD ran with D3 dispersion. The slab is Ni36Si72, with its lowest 54 atoms held, in a cell of 1.15 nm² by 27.5 Å, with a dipole correction. Its k-mesh is 2×2 shifted for structures and 3×3 shifted for energies, which are extrapolated from a Gaussian smearing of 0.2 eV. Each energy had a search for lower electronic states. rev-vdW-DF2's also tested for a magnet, and the other methods have spin only where it found one. In a bond or a structure the slab's atoms are marked (s) and the layer's (l), and z is from the slab's highest atom under the layer alone. Atoms count as bonded within 1.22 times the sum of their covalent radii plus 0.1 Å, and hollows of different stacking aren't told apart. Wavenumbers are with the slab held still, so by the reduced mass the stretch of a bond to one of its atoms is too low, by up to about half where that atom is much the lighter. The layer is held still too, so the stretch of a heavy atom's bond to one of its light atoms can be several times too low. The layer's copies are spectators, and whatever the equation names is added to them. Every structure has that same count, which stay whole on the slab but are arranged anew, and its energy is taken against the layer alone, as its own search arranged it, which needn't be the lowest way. What is added can squeeze the spectators into the rest of a small cell, which can cost more than on a wide face at this coverage. Only a metal atom that is added, bare or in a complex, may bond to spectators, and not if one of its ligands is their like. Any other bond to one counts as another species, and so as another step. Whether such a layer would form, or last at a process's temperature, isn't tested here. Each reactant and product is at its lowest found, in a cell of its own with the whole layer. But NiCl2* was sought by landing the free molecule, so a lower form may lie behind a barrier. A path may pass through such a form, and the values still count from the given one.", "the_layer_alone_in_rev-vdW-DF2": {"copies_by_their_bonds": {"H to 1 Si": 9}}, "search": "The learned potential PET-MAD began 18 scans and 40 guesses with the bonds half made, tried tops in 80 further arrangements of the spectators, and refined the lowest. DFT tried 3 of its lowest paths, and a lower one may exist. Moves between sites, of the spectators too, are taken to be faster than the step.", "known_errors": ["Against 15 barriers of small molecules on Ru, Rh, Ir and NiAl, derived from measurements (three are those of functionals that match molecular beams, one of them RPBE), the mean absolute error was 0.41 eV (46% of the mean size) in rev-vdW-DF2, 0.50 (55%) in r²SCAN+rVV10, 0.35 (39%) in optB88-vdW and 0.16 (18%) in RPBE. On average rev-vdW-DF2 put the 7 from the gas 0.56 eV (77%) too low, the 5 splittings on the surface 0.29 eV (31%) too low and the 3 recombinations 0.28 eV (22%) too high. In rev-vdW-DF2, 29 differences between them of over 0.2 eV (0.87 on average) were 58% off, and 86% had the right sign. So rev-vdW-DF2 missed our pass mark (0.2 eV and 25%, with differences under 50% off and 85% right in sign). RPBE met it. Trends between faces are barely tested. No measured case had a halogen, a precursor or a large ligand, or was on Mo or a silicide.", "In all 26 whole reactions that were checked against tabulated enthalpies (of metal halides, carbonyls and RuO₄), all four methods put the way from the gaseous precursor to the film too far uphill, by a mean 1.6 to 1.9 eV a molecule (47% to 57% of the mean size). Their spread doesn't show this error, and how it's shared among the steps is unknown.", "That check is of clean faces. Among spectators only two values were checked, water's binding among O on Ru and CO's barrier to burning among O on Rh (with 0.44 of a layer, against the measured 0.5), and the mean absolute error was 0.18 eV (20% of the mean size) in rev-vdW-DF2, 0.33 (37%) in r²SCAN+rVV10, 0.18 (21%) in optB88-vdW and 0.27 (30%) in RPBE. These are too few for a pass.", "A lower arrangement may exist. A fragment that is no step's reactant has seldom had such a start.", "Of 161 random states and tops on covered faces, a search twice as long from another seed found one lower by over 0.1 eV for 29 (18%), by 1.12 eV at most, and only a higher one for 25. It found one for 1 of the 2 that had none.", "In 14 random cases with no spin in the narrower cells, VASP's r²SCAN+rVV10 gave the saddles' heights over their two ends within 0.008 eV of this program's on average (1.0% of their mean size), and 0.04 eV at worst."], "outcome": "The top is a saddle that was converged on DFT's forces, with a negative curvature along its mode. DFT relaxations from its two sides gave the structures before and after it. Those could stop at 0.05 eV/Å, so either may be a shelf and no true minimum.", "top_above_the_reactants_eV": {"covered": {"rev-vdW-DF2": 0.42, "r²SCAN+rVV10": 0.26, "optB88-vdW": 0.52, "RPBE": 0.49, "range": "0.26 eV, 62% of their mean size (0.26 eV without RPBE)"}, "clean": {"rev-vdW-DF2": 0.06, "r²SCAN+rVV10": -0.07, "optB88-vdW": 0.08, "RPBE": -0.04}}, "top_above_the_free_molecule_eV": {"covered": {"rev-vdW-DF2": -2.07, "r²SCAN+rVV10": -1.6, "optB88-vdW": -1.92, "RPBE": -0.93, "range": "1.14 eV, 70% of their mean size (0.47 eV without RPBE)", "signs": "agree"}, "clean": {"rev-vdW-DF2": -3.12, "r²SCAN+rVV10": -2.84, "optB88-vdW": -3.09, "RPBE": -2.18}}, "top_above_the_products_eV": {"covered": {"rev-vdW-DF2": 0.78, "r²SCAN+rVV10": 0.79, "optB88-vdW": 0.86, "RPBE": 0.79, "range": "0.08 eV, 10% of their mean size (0.08 eV without RPBE)"}, "clean": {"rev-vdW-DF2": 0.95, "r²SCAN+rVV10": 1.05, "optB88-vdW": 0.9, "RPBE": 0.94}}, "reaction_energy_eV": {"covered": {"rev-vdW-DF2": -0.36, "r²SCAN+rVV10": -0.52, "optB88-vdW": -0.34, "RPBE": -0.3, "range": "0.22 eV, 58% of their mean size (0.18 eV without RPBE)", "signs": "agree"}, "clean": {"rev-vdW-DF2": -0.89, "r²SCAN+rVV10": -1.12, "optB88-vdW": -0.81, "RPBE": -0.98}}, "rise_of_the_top_from_the_clean_face_eV": {"rev-vdW-DF2": 1.05, "r²SCAN+rVV10": 1.24, "optB88-vdW": 1.17, "RPBE": 1.25, "range": "0.20 eV, 17% of their mean size (0.19 eV without RPBE)", "signs": "agree"}, "entrance": "PET-MAD pressed the molecule through the layer onto the slab and lifted it off in several ways, and DFT relaxed only the highest point of the lowest one or two, with the height of its centre held and springs that keep its bonds from stretching far, which can raise it. A point whose layer then moved by over 0.8 Å is passed over, so the easiest way in may be lower. It lay 4.2 Å from the slab, and at -0.50 eV against the free molecule in rev-vdW-DF2. So no clear barrier over the gas was seen, but the potential may hide one further in.", "rates": {"about": "By transition-state theory, at kT/h over the highest in free energy of the top and the two sides, with no tunnelling, diffusion or count of equivalent paths. Where two fragments meet, a constant is per site, and is to be multiplied by both coverages. The adsorbate's atoms vibrate harmonically on a rigid slab, with imaginary modes and those under 50 cm⁻¹ raised to that, which understates the entropy of what is loosely bound. They leave out the layer's own vibrations and the entropy of its arrangements.", "°C": [200, 300, 400], "forward": {"rev-vdW-DF2_zero_point_change_to_the_top_eV": 0.0, "rev-vdW-DF2_prefactor_over_the_top_at_300_°C_per_s": "3.0e+12", "log10_rate_constant_per_s": {"rev-vdW-DF2": [8.0, 8.8, 9.3], "r²SCAN+rVV10": [9.7, 10.2, 10.5], "optB88-vdW": [7.0, 7.9, 8.6], "RPBE": [7.3, 8.2, 8.8], "range": [2.7, 2.3, 1.9], "range_without_RPBE": [2.7, 2.3, 1.9]}}, "backward": {"rev-vdW-DF2_zero_point_change_to_the_top_eV": -0.01, "rev-vdW-DF2_prefactor_over_the_top_at_300_°C_per_s": "2.2e+12", "log10_rate_constant_per_s": {"rev-vdW-DF2": [4.1, 5.6, 6.6], "r²SCAN+rVV10": [4.1, 5.5, 6.5], "optB88-vdW": [3.3, 4.9, 6.0], "RPBE": [4.0, 5.5, 6.5], "range": [0.8, 0.7, 0.6], "range_without_RPBE": [0.8, 0.7, 0.6]}}, "from_the_gas": {"about": "Of an ideal gas that is trapped at every collision, and then either leaves or takes this step, on 15 sites a nm². It assumes a free way to where the path begins, which may be a ready hole in the layer, so the real chance may be orders of magnitude lower.", "collisions_per_site_and_s_at_10_Pa": [7100.0, 6400.0, 5900.0], "log10_chance_per_collision_if_the_way_in_is_free": {"rev-vdW-DF2": [0.0, 0.0, 0.0], "r²SCAN+rVV10": [0.0, 0.0, 0.0], "optB88-vdW": [0.0, 0.0, 0.0], "RPBE": [0.0, 0.0, 0.0], "range": [0.0, 0.0, 0.0], "range_without_RPBE": [0.0, 0.0, 0.0]}}}, "in_rev-vdW-DF2": {"apart": {"NiCl2*": "Ni to 1 Ni and 3 Si; Cl to 1 Si (×2); Ni to a spectator's H", "NiCl*": "Ni to 3 Ni and 4 Si", "Cl*": "Cl to 1 Si"}, "along_the_path": {"before": {"eV_against_the_top_on_the_structures_mesh": -0.27, "parting_Ni1–Cl3_Å": 2.33, "bonded": "Ni to 1 Ni and 3 Si; Cl to 1 Si (×2); Ni to a spectator's H"}, "top": {"eV_against_the_top_on_the_structures_mesh": 0.0, "parting_Ni1–Cl3_Å": 3.65, "bonded": "Ni to 1 Ni and 3 Si; Cl to 1 Si (×2); Ni to a spectator's H"}, "after": {"eV_against_the_top_on_the_structures_mesh": -0.54, "parting_Ni1–Cl3_Å": 4.53, "bonded": "Ni to 3 Ni and 4 Si; Cl to 1 Si (×2); Ni to a spectator's H"}}, "at_the_top": {"bonds_to_the_slab_Å": {"Ni1–Si(s)": [2.15, 2.25, 2.65], "Ni1–Ni(s)": [2.41], "Cl2–Si(s)": [2.37], "Cl3–Si(s)": [2.12]}, "own_bonds_Å": {"Ni1–Cl2": 2.26}, "bader_charge_e": -1.3, "bader_charges_e": {"Ni1": -0.02, "Cl2": -0.57, "Cl3": -0.71}, "work_function_eV": {"the_layer_alone": 4.84, "with_it": 5.18}, "wavenumbers_cm-1": "34i 71 78 91 110 170 208 301 305", "to_the_nearest_spectators_Å": ["Ni1–H(l) 1.66", "Cl3–H(l) 2.60", "Cl2–H(l) 2.78"], "structure_Å": "Ni1 0.00 0.00 1.12; Cl2 -0.41 1.78 2.44; Cl3 -3.29 -1.11 2.24; Si(s) 0.69 0.56 -1.38; Ni(s) -1.30 -0.54 -0.84; Si(s) 0.74 -1.74 0.09; Si(s) -1.11 1.71 0.18; Si(s) -3.18 -1.51 0.16; H(l) 0.78 -1.33 1.72; H(l) -3.10 -3.22 0.73; H(l) -2.57 2.38 0.80"}}, "notes": ["Where a top lies below the reactants or the products, the barrier is only the rise to the higher of those."], "doubts": ["Some of these results are doubtful; see the notes after them."], "notes_on_the_results": {"doubts": ["On PET-MAD 7 of 56 starts of NiCl2* broke up, so it may split where it reaches the slab, as most of those starts put it in a ready hole in the layer. Its state is only the lowest that stayed whole.", "On PET-MAD 18 of 48 starts of NiCl2* on the clean face broke up, so it may split as it lands. Its state is only the lowest that stayed whole.", "In rev-vdW-DF2 3 of 5 starts of NiCl* didn't stay as they were. The lowest of those became Ni* + Cl*, 0.24 eV below the given state, which may be short-lived."]}, "run_times": ["a search for a fragment's layers with the learned potential PET-MAD (135 atoms): 2,853 s on 16 vCPUs (AMD EPYC).", "anneals by molecular dynamics, and relaxations with a learned potential, and not DFT (117 atoms): 87 s on one shared H100.", "relaxations with a learned potential, and not DFT (117 atoms): 1 s on one shared H100.", "rev-vdW-DF2 relaxation of a slab in our DFT code, 5 runs (117 atoms): 74 to 87 s each on 16 vCPUs (AMD EPYC, Intel Xeon).", "rev-vdW-DF2 single point on a slab in our DFT code, with a search for lower electronic states, 4 runs (117 to 120 atoms): 33 to 472 s each on 16 vCPUs (AMD EPYC, Intel Xeon).", "a search for a fragment's poses with the learned potential PET-MAD (111 atoms): 668 s on 16 vCPUs (AMD EPYC).", "a search for a step's saddles with the learned potential PET-MAD, 2 runs (111 to 120 atoms): 1,318 to 2,032 s each on 16 vCPUs (AMD EPYC, Intel Xeon).", "a search for a fragment's poses among spectators with the learned potential PET-MAD (120 atoms): 1,266 s on 16 vCPUs (Intel Xeon).", "rev-vdW-DF2 search for a saddle and its ends in our DFT code, with the learned potential PET-MAD choosing the steps (120 atoms): 2,976 s on 16 vCPUs (Intel Xeon).", "r²SCAN+rVV10 single point on a slab in our DFT code, with a search for lower electronic states, 2 runs (117 to 120 atoms): 259 to 357 s each on 16 vCPUs (Intel Xeon).", "optB88-vdW single point on a slab in our DFT code, with a search for lower electronic states, 2 runs (117 to 120 atoms): 104 to 199 s each on 16 vCPUs (Intel Xeon).", "RPBE single point on a slab in our DFT code, with a search for lower electronic states, 2 runs (117 to 120 atoms): 34 to 64 s each on 16 vCPUs (AMD EPYC, Intel Xeon).", "rev-vdW-DF2 force constants of an adsorbate by finite differences in our DFT code (120 atoms): 481 s on 16 vCPUs (Intel Xeon)."]}